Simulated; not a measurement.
{"subject": "Diffusion of one W adatom on Mo(110) with Sn in a quarter of its top layer", "series": ["Adatoms on Mo(110) with Sn in a quarter of its top layer, in which the adatom changes", "W adatoms on Mo(110), with a solute in a quarter of its top layer, in which the solute changes"], "substrate": "The cell has Mo₆₀Sn₄ and one adatom, in 10.89 × 10.89 Å at 109°, and is 22.2 Å high. It was cut from the bcc crystal (a = 3.143 Å in r²SCAN+rVV10), with close-packed rows along x, and its lowest 32 atoms are held. The added element's arrangement is a chosen model, p(2×2), and wasn't compared with others, such as mixed, clustered or misfitted ones. The clean slab was relaxed in each semilocal method, also from one random shake, which found nothing lower by over 0.02 eV. No other reconstruction was tried, whatever the real face does.", "method": {"r²SCAN+rVV10": "Plane-wave PAW in the DFT code, with a cutoff of 450 eV (the middle of a smooth one), 3 × 3 k-points centred on Γ, Gaussian smearing of 0.15 eV extrapolated to zero, and a dipole correction. Spin is collinear, with a free moment. Each site and saddle is converged to 0.03 eV/Å on DFT's own forces, and each saddle's DFT curvature along its path is negative or nearly zero, unless a doubt says otherwise. Forces had an SCF tolerance of 1e-6 eV an atom, which is looser than the default. Each energy had the default, and the program's search for lower electronic states.", "PBEsol": "Converged in the same way at its own lattice constant (-0.4%), with a cutoff of 420 eV. Its points began at r²SCAN+rVV10's, and it had no search of its own for other sites or paths.", "RPBE": "Converged in the same way at its own lattice constant (+1.0%), with a cutoff of 420 eV. Its points began at r²SCAN+rVV10's, and it had no search of its own for other sites or paths.", "search": "The learned potential PET-MAD-S v1.6.0 and then PET-OMAD-S v1.0.0, corrected to this case's 28 r²SCAN+rVV10 points, proposed the structures. From 14 unlike places it found 2 sites and traced 4 paths between sites, and 2 exchanges with one surface atom, of which DFT followed the lowest if it came within about 0.6 eV of the hops. Every energy here is DFT's, but which sites a saddle joins, and the stability of each point in other directions, rest on that corrected potential.", "left_out": "The energies have no zero-point or thermal part, and no spin–orbit coupling. The cell is neutral, and the surface has no defects but those named."}, "known_errors": ["No measurement on a strained, capped, alloyed or partly covered metal was compared. Against 87 measured barriers on flat faces, mostly of metals, r²SCAN+rVV10's median error is 26% (0.08 eV), more often too high than too low, which misses our mark of 20%. Between cases that share an adatom or a substrate and differ by over 0.1 eV, it has the right order in 169 of 186 pairs, with a mean error of 47% of the mean difference. The measurements have errors too, and those of different laboratories sometimes differ severalfold. On the 67 that all three have, the median errors are 25% in r²SCAN+rVV10, 26% in PBEsol and 19% in RPBE.", "Against 26 measured adsorption energies of metal atoms, nearly all on metals, r²SCAN+rVV10's median error is 26% (0.53 eV; always guessing the measured median gives 15%), and it binds too strongly in 21. That misses our mark of 10%.", "A harder search from other starts, begun on another potential, was made for 24 random cases of this sort. It changed none of 31 barriers by over 0.03 eV, and 2 more had a value in only one of the searches. Rearranged structures are only met by chance, and it met one over 0.1 eV below the usual search's lowest in 1 of those cases. In one its lowest site was 1.6 eV (20%) higher.", "In 15 random cases on flat metals, two more layers with a finer k-mesh and more vacuum changed barriers by a mean of 0.01 eV (2% of their mean size) and at most 0.03 eV, and adsorption energies by a mean of 0.04 eV (1% or less of their mean size) and at most 0.14 eV. In 1 case the larger cell gave no barrier. In one more the two cells' lowest sites were unlike structures, 2.8 eV apart.", "In 11 random cases on flat metals, a wider cell changed barriers by a mean of 0.01 eV (3% of their mean size) and at most 0.07 eV, and adsorption energies by a mean of 0.04 eV (1% of their mean size) and at most 0.11 eV. In one more the two cells' lowest sites were unlike structures, 1.1 eV apart."], "meanings": "An adsorption energy is from the clean slab and the free atom, and is negative where the atom binds. A barrier for hopping is the highest saddle on the lowest route that was found from the adatom's lowest site to a copy of it, less that site's energy. A structure counts as rearranged, and not as a site, if an atom of the slab has left its place, or if the adatom lies over 2 Å below where it would touch the slab from above (by covalent radii). In an exchange the adatom takes a surface atom's place, and that atom becomes the adatom. Its barrier also counts from the lowest site.", "energies_eV": {"barrier for hopping, in the easiest direction": {"r²SCAN+rVV10": 2.071, "PBEsol": 2.059, "RPBE": 1.943}, "barrier for exchange with a surface atom": {"r²SCAN+rVV10": 2.143, "PBEsol": 2.16, "RPBE": 1.895}, "adsorption energy": {"r²SCAN+rVV10": -5.612, "PBEsol": -6.524, "RPBE": -5.27}, "energy after an exchange, from the adatom's lowest site": {"r²SCAN+rVV10": -2.075}}, "agreement_between_methods": ["The barrier for hopping spans 0.128 eV among these 3 methods, or 6% of their mean size.", "The adsorption energy spans 1.254 eV among these 3 methods, or 22% of their mean size.", "Of the easiest hop and exchange, the easiest hop is lower in r²SCAN+rVV10 and PBEsol, while exchange is lower in RPBE.", "They agree on the sign of each energy that more than one of them gives."], "rates_per_second": {"about": "At 25, 100, 250 and 400 °C, for crossing one copy of that saddle from the site that its barrier counts from, by transition-state theory with no tunnelling or recrossing. Every method takes r²SCAN+rVV10's prefactors, which treat the adatom alone, on a held slab, as a quantum harmonic oscillator. The prefactors haven't been checked against measurements, and an error of 0.1 eV in a barrier changes a rate 49-fold at 25 °C and 5.6-fold at 400 °C.", "hopping, in the easiest direction": {"prefactor": "2.2e12, 2.2e12, 2.2e12, 2.2e12 (from vibrations of 2.2, 2.8 and 5.4 THz at the site, and 3.1 and 4.8 THz across the saddle)", "r²SCAN+rVV10": "2.2e-23, 2.4e-16, 2.5e-8, 6.9e-4", "PBEsol": "3.5e-23, 3.5e-16, 3.2e-8, 8.5e-4", "RPBE": "3.2e-21, 1.3e-14, 4.2e-7, 6.3e-3", "fastest_over_slowest": "1.5e2, 54, 17, 9.1"}, "exchange with a surface atom": {"prefactor": "2.2e12, 2.2e12, 2.2e12, 2.2e12 (assumed to be that for hopping in the easiest direction, so these rates may be tenfold off or more)", "r²SCAN+rVV10": "1.3e-24, 2.5e-17, 5.0e-9, 2.0e-4", "PBEsol": "6.9e-25, 1.5e-17, 3.4e-9, 1.5e-4", "RPBE": "2.1e-20, 5.7e-14, 1.2e-6, 1.4e-2", "fastest_over_slowest": "3.0e4, 3.8e3, 3.6e2, 96"}}, "routes_in_r²SCAN+rVV10": {"barrier for hopping, in the easiest direction": "Routes of this height span the whole plane. On the corrected potential one of them has 2 moves, of 2.2 and 3.3 Å, and advances by (-5.5, 0.0) Å.", "barrier for exchange with a surface atom": "On the corrected potential the Sn atom that is pushed out ends 4.8 Å from where the adatom was."}, "sites_and_saddles_in_r²SCAN+rVV10": {"lowest site": {"place": "0.3 Å from a threefold site", "nearest_neighbours_A": "2 Mo at 2.42, 1 Mo at 2.57", "height_over_the_clean_slab's_outermost_atom_A": 1.24, "most_displaced_atom_of_the_slab": "Mo, by 0.12 Å", "adatom's_Bader_charge_e": -0.14, "adatom's_Hirshfeld_moment_muB": 0.0, "change_in_the_work_function_eV": -0.44, "atoms_around_the_adatom_A": "W 0.00 0.00 0.00; Mo 0.55 1.55 -1.77; Mo -1.28 -1.04 -1.77; Mo 1.53 -1.08 -1.75; Sn -2.21 1.56 -1.15; Sn 3.28 1.57 -1.25; Sn -0.39 -3.62 -1.25; Mo -0.40 0.28 -3.94"}, "saddle of the hop": {"energy_over_the_lowest_site_eV": 2.071, "place": "0.6 Å from a short bridge", "nearest_neighbours_A": "1 Mo at 2.20", "height_over_the_clean_slab's_outermost_atom_A": 1.42, "most_displaced_atom_of_the_slab": "Sn, by 0.27 Å", "adatom's_Bader_charge_e": -0.05, "adatom's_Hirshfeld_moment_muB": 1.07, "cell's_moment_muB": 1.2, "change_in_the_work_function_eV": -0.35, "adatom's_rough_share_of_the_motion_along_the_path": 0.88, "atoms_around_the_adatom_A": "W 0.00 0.00 0.00; Mo -0.81 0.06 -2.04; Sn 2.22 0.16 -1.41; Mo 0.15 -2.47 -1.92; Mo 1.05 2.64 -1.96; Sn -3.44 0.07 -1.32; Mo -1.66 2.66 -1.95; Mo -2.58 -2.50 -2.04"}, "saddle of the exchange": {"energy_over_the_lowest_site_eV": 2.143, "nearest_neighbours_A": "2 Mo at 2.38", "height_over_the_clean_slab's_outermost_atom_A": 1.1, "most_displaced_atom_of_the_slab": "Sn, by 1.98 Å, with its neighbours 2 Mo at 2.73, 1 W at 2.78 Å", "adatom's_Bader_charge_e": 0.02, "adatom's_Hirshfeld_moment_muB": 0.79, "cell's_moment_muB": 0.73, "change_in_the_work_function_eV": -0.01, "adatom's_rough_share_of_the_motion_along_the_path": 0.57, "atoms_around_the_adatom_A": "W 0.00 0.00 0.00; Mo 0.29 1.68 -1.65; Mo -1.49 -0.84 -1.65; Sn 2.26 -1.59 0.36; Mo -2.46 1.74 -1.61; Mo 2.95 1.72 -1.64; Mo -0.64 -3.36 -1.64; Mo -0.62 0.44 -3.84"}, "end of the exchange": {"energy_over_the_lowest_site_eV": -2.075, "nearest_neighbours_A": "2 Mo at 2.66, 2 Mo at 2.70, 2 Mo at 2.71, 1 Sn at 3.02, 1 Mo at 3.09, 1 Mo at 3.10, 2 Mo at 3.17", "height_over_the_clean_slab's_outermost_atom_A": -0.52, "most_displaced_atom_of_the_slab": "Sn, by 2.69 Å, with its neighbours 2 Mo at 2.74, 1 W at 3.02, 1 Mo at 3.13 Å", "place": "in the place of the atom that it pushed out", "adatom's_Bader_charge_e": -0.09, "adatom's_Hirshfeld_moment_muB": 0.0, "change_in_the_work_function_eV": 0.11, "atoms_around_the_adatom_A": "W 0.00 0.00 0.00; Mo -2.65 -0.02 -0.06; Mo -0.87 2.51 -0.06; Mo 0.89 1.30 -2.19; Mo -0.92 -1.27 -2.19; Mo 0.80 -2.59 -0.05; Mo 2.71 0.11 -0.05; Sn 1.74 -1.23 2.13; Mo 1.78 -1.26 -2.18; Mo -1.80 1.27 -2.18; Mo -1.84 -2.58 -0.04; Mo 1.81 2.59 -0.04"}, "other site 1": {"energy_over_the_lowest_site_eV": 0.521, "nearest_neighbours_A": "1 Mo at 2.39, 2 Mo at 2.52, 1 Sn at 2.69", "height_over_the_clean_slab's_outermost_atom_A": 1.19, "most_displaced_atom_of_the_slab": "Sn, by 0.89 Å", "adatom's_Bader_charge_e": -0.15, "adatom's_Hirshfeld_moment_muB": 0.0, "change_in_the_work_function_eV": -0.36, "atoms_around_the_adatom_A": "W 0.00 0.00 0.00; Mo -0.90 -1.27 -1.81; Mo -1.19 1.54 -1.61; Mo 1.85 -0.61 -1.61; Sn 1.51 2.13 -0.64; Mo 0.18 0.26 -3.90; Mo -3.52 -1.10 -1.75; Mo 0.14 -3.69 -1.75"}}, "clean_surface": {"work_function_eV": {"r²SCAN+rVV10": 4.55, "PBEsol": 4.52, "RPBE": 4.26}, "top_layer's_d_band_centre_from_the_Fermi_level_eV": {"r²SCAN+rVV10": {"Mo": -0.2}}}, "free_atom": {"moment_muB": {"r²SCAN+rVV10": 6.0, "PBEsol": 6.0, "RPBE": 6.0}, "note": "Each is that method's lowest state, while the real atom has 4 unpaired electrons (by ASE's table)."}, "run_times": ["r²SCAN+rVV10 relaxation of a bulk metal in the DFT code (1 atoms): 9 s on 8 vCPUs (AMD EPYC).", "r²SCAN+rVV10 relaxation of a clean slab (64 atoms): 416 s on 16 vCPUs (AMD EPYC).", "search for sites and paths on the learned potential PET-MAD-S v1.6.0 (65 atoms): 188 s on 8 vCPUs (Intel Xeon).", "r²SCAN+rVV10 single points that steer the search in the DFT code, 7 runs (65 atoms): 270 to 732 s each on 16 vCPUs (AMD EPYC, AMD EPYC 9755, Intel Xeon, Intel Xeon 6975P-C, Intel Xeon Platinum 8488C).", "search for sites and paths on the learned potential PET-OMAD-S v1.0.0, corrected to the DFT points so far, 3 runs (65 atoms): 139 to 358 s each on 8 vCPUs (AMD EPYC).", "r²SCAN+rVV10 points that settle a minimum, and its search for lower states, in the DFT code, 3 runs (65 atoms): 783 to 945 s each on 16 vCPUs (Intel Xeon, Intel Xeon 6975P-C).", "r²SCAN+rVV10 points that settle a saddle, and its search for lower states, in the DFT code, 2 runs (65 atoms): 1,020 to 1,144 s each on 16 vCPUs (Intel Xeon 6975P-C).", "r²SCAN+rVV10 single point of a clean slab, with the search for lower states, in the DFT code (64 atoms): 343 s on 16 vCPUs (AMD EPYC).", "r²SCAN+rVV10 states of a free atom in the DFT code (1 atoms): 31 s on 8 vCPUs (AMD EPYC).", "r²SCAN+rVV10 single points for the adatom's vibrations in the DFT code, 2 runs (65 atoms): 347 to 695 s each on 16 vCPUs (AMD EPYC, Intel Xeon).", "PBEsol relaxation of a bulk metal in the DFT code (1 atoms): 7 s on 8 vCPUs (AMD EPYC).", "PBEsol relaxation of a clean slab, 2 runs (64 atoms): 19 to 204 s each on 16 vCPUs (AMD EPYC).", "PBEsol single point of a clean slab, with the search for lower states, in the DFT code (64 atoms): 169 s on 16 vCPUs (AMD EPYC).", "PBEsol states of a free atom in the DFT code (1 atoms): 13 s on 8 vCPUs (AMD EPYC).", "PBEsol points that settle a minimum, and its search for lower states, in the DFT code (65 atoms): 255 s on 16 vCPUs (AMD EPYC).", "PBEsol points that settle a saddle, and its search for lower states, in the DFT code, 2 runs (65 atoms): 756 to 1,020 s each on 16 vCPUs (AMD EPYC, Intel Xeon).", "RPBE relaxation of a bulk metal in the DFT code (1 atoms): 7 s on 8 vCPUs (AMD EPYC).", "RPBE relaxation of a clean slab, 2 runs (64 atoms): 21 to 219 s each on 16 vCPUs (AMD EPYC).", "RPBE single point of a clean slab, with the search for lower states, in the DFT code (64 atoms): 184 s on 16 vCPUs (AMD EPYC).", "RPBE states of a free atom in the DFT code (1 atoms): 13 s on 8 vCPUs (AMD EPYC).", "RPBE points that settle a minimum, and its search for lower states, in the DFT code (65 atoms): 360 s on 16 vCPUs (Intel Xeon 6975P-C).", "RPBE points that settle a saddle, and its search for lower states, in the DFT code, 2 runs (65 atoms): 963 to 1,734 s each on 16 vCPUs (Intel Xeon)."]}